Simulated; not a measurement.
{"series": "Al(CH3O)I2* → Al(CH3O)I* + I*, on the clean faces of conductors", "what_changes": "the face", "about": "These values are gathered from the members' own records, and the series may have further members that aren't given here. A pair of members is compared in the methods that have both. The methods disagree on it if two put it in opposite orders, each by more than any stated margin, and it's otherwise too close to tell if one is within that margin. Signs are counted likewise. A percentage is null where the mean size is within the margin. Agreement between methods doesn't show that they're right.", "quantities": [{"quantity": "the reaction's energy, in eV", "methods_and_checks": ["Plane-wave PAW DFT. rev-vdW-DF2 made the structures and vibrations, from starts that learned potentials proposed, and r²SCAN+rVV10, optB88-vdW and RPBE are single points on those structures. optB88-vdW is close kin to rev-vdW-DF2, so their agreement shows little, and RPBE has no dispersion, so it binds large fragments too weakly. A star marks what is adsorbed. Each fragment is alone in its cell on a clean face, where a film that grows is crowded and rough. Energies are electronic, with no zero-point energy unless they say so. Against 9 binding energies of H, O and small molecules on Ru, Rh and Ir, derived from measurements, the mean absolute error was 0.33 eV (29% of the mean size) in rev-vdW-DF2, 0.49 (43%) in r²SCAN+rVV10, 0.33 (29%) in optB88-vdW and 0.29 (25%) in RPBE. In rev-vdW-DF2, all of them were too strong. RPBE's error is mostly that of NH₃ and two alkanes, which it binds too weakly or not at all. In rev-vdW-DF2, 7 differences between them of over 0.2 eV (0.61 on average) were 25% off, and 100% had the right sign. So rev-vdW-DF2 missed our pass mark (0.2 eV and 25%, with differences under 50% off and 85% right in sign). Trends between faces are barely tested. No measured case had a halogen, a precursor or a large ligand, or was on Mo or a compound. In all 26 whole reactions that were checked against tabulated enthalpies (of metal halides, carbonyls and RuO₄), all four methods put the way from the gaseous precursor to the film too far uphill, by a mean 1.6 to 1.9 eV a molecule (47% to 57% of the mean size). Their spread doesn't show this error, and how it's shared among the steps is unknown."], "members": [{"member": "Al₃Ta(110)", "rev-vdW-DF2": 0.47, "r²SCAN+rVV10": 0.53, "optB88-vdW": 0.47, "RPBE": 0.31}, {"member": "D0₂₃-ZrAl₃(110)", "rev-vdW-DF2": 0.01, "r²SCAN+rVV10": 0.02, "optB88-vdW": 0.03, "RPBE": -0.13}], "agreement": {"margin": 0.05, "all methods but RPBE": {"on_each_member's_sign": {"agree": 1, "disagree": 0, "too_close_to_tell": 1}, "on_each_pair's_order": {"agree": 1, "disagree": 0}}, "all methods": {"on_each_member's_sign": {"agree": 1, "disagree": 0, "too_close_to_tell": 1}, "on_each_pair's_order": {"agree": 1, "disagree": 0}}, "r²SCAN+rVV10 against rev-vdW-DF2": {"on_each_member's_sign": {"agree": 1, "disagree": 0, "too_close_to_tell": 1}, "on_each_pair's_order": {"agree": 1, "disagree": 0}, "mean_difference": 0.035, "mean_absolute_difference_as_percent_of_the_mean_size": 14.6, "mean_absolute_difference_in_changes_between_members_as_percent_of_their_mean_size": 10.9}, "optB88-vdW against rev-vdW-DF2": {"on_each_member's_sign": {"agree": 1, "disagree": 0, "too_close_to_tell": 1}, "on_each_pair's_order": {"agree": 1, "disagree": 0}, "mean_difference": 0.01, "mean_absolute_difference_as_percent_of_the_mean_size": 4.2, "mean_absolute_difference_in_changes_between_members_as_percent_of_their_mean_size": 4.3}, "RPBE against rev-vdW-DF2": {"on_each_member's_sign": {"agree": 1, "disagree": 0, "too_close_to_tell": 1}, "on_each_pair's_order": {"agree": 1, "disagree": 0}, "mean_difference": -0.15, "mean_absolute_difference_as_percent_of_the_mean_size": 62.5, "mean_absolute_difference_in_changes_between_members_as_percent_of_their_mean_size": 4.3}}}, {"quantity": "the barrier, as the rise from the reactants to the highest of them, the top and the products, in eV", "methods_and_checks": ["Plane-wave PAW DFT. rev-vdW-DF2 made the structures and vibrations, from starts that learned potentials proposed, and r²SCAN+rVV10, optB88-vdW and RPBE are single points on those structures. optB88-vdW is close kin to rev-vdW-DF2, so their agreement shows little, and RPBE has no dispersion, so it binds large fragments too weakly. A star marks what is adsorbed. Each fragment is alone in its cell on a clean face, where a film that grows is crowded and rough. Energies are electronic, with no zero-point energy unless they say so. Against 15 barriers of small molecules on Ru, Rh, Ir and NiAl, derived from measurements (three are those of functionals that match molecular beams, one of them RPBE), the mean absolute error was 0.41 eV (46% of the mean size) in rev-vdW-DF2, 0.50 (55%) in r²SCAN+rVV10, 0.35 (39%) in optB88-vdW and 0.16 (18%) in RPBE. On average rev-vdW-DF2 put the 7 from the gas 0.56 eV (77%) too low, the 5 splittings on the surface 0.29 eV (31%) too low and the 3 recombinations 0.28 eV (22%) too high. In rev-vdW-DF2, 29 differences between them of over 0.2 eV (0.87 on average) were 58% off, and 86% had the right sign. So rev-vdW-DF2 missed our pass mark (0.2 eV and 25%, with differences under 50% off and 85% right in sign). RPBE met it. Trends between faces are barely tested. No measured case had a halogen, a precursor or a large ligand, or was on Mo or a silicide. In all 26 whole reactions that were checked against tabulated enthalpies (of metal halides, carbonyls and RuO₄), all four methods put the way from the gaseous precursor to the film too far uphill, by a mean 1.6 to 1.9 eV a molecule (47% to 57% of the mean size). Their spread doesn't show this error, and how it's shared among the steps is unknown."], "members": [{"member": "Al₃Ta(110)", "rev-vdW-DF2": 0.47, "r²SCAN+rVV10": 0.54, "optB88-vdW": 0.47, "RPBE": 0.36}, {"member": "D0₂₃-ZrAl₃(110)", "rev-vdW-DF2": 0.05, "r²SCAN+rVV10": 0.05, "optB88-vdW": 0.05, "RPBE": 0.04}], "agreement": {"margin": 0.05, "all methods but RPBE": {"on_each_member's_sign": {"agree": 1, "disagree": 0, "too_close_to_tell": 1}, "on_each_pair's_order": {"agree": 1, "disagree": 0}}, "all methods": {"on_each_member's_sign": {"agree": 1, "disagree": 0, "too_close_to_tell": 1}, "on_each_pair's_order": {"agree": 1, "disagree": 0}}, "r²SCAN+rVV10 against rev-vdW-DF2": {"on_each_member's_sign": {"agree": 1, "disagree": 0, "too_close_to_tell": 1}, "on_each_pair's_order": {"agree": 1, "disagree": 0}, "mean_difference": 0.035, "mean_absolute_difference_as_percent_of_the_mean_size": 13.5, "mean_absolute_difference_in_changes_between_members_as_percent_of_their_mean_size": 16.7}, "optB88-vdW against rev-vdW-DF2": {"on_each_member's_sign": {"agree": 1, "disagree": 0, "too_close_to_tell": 1}, "on_each_pair's_order": {"agree": 1, "disagree": 0}, "mean_difference": 0.0, "mean_absolute_difference_as_percent_of_the_mean_size": 0.0, "mean_absolute_difference_in_changes_between_members_as_percent_of_their_mean_size": 0.0}, "RPBE against rev-vdW-DF2": {"on_each_member's_sign": {"agree": 1, "disagree": 0, "too_close_to_tell": 1}, "on_each_pair's_order": {"agree": 1, "disagree": 0}, "mean_difference": -0.06, "mean_absolute_difference_as_percent_of_the_mean_size": 23.1, "mean_absolute_difference_in_changes_between_members_as_percent_of_their_mean_size": 23.8}}}]}